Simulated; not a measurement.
{"formula": "K2AuBi", "space_group": "Cmcm", "property": "dielectric response", "method": {"name": "r²SCAN perturbation theory for the field, and r²SCAN+rVV10 finite displacements for the vibrations, at 0 K", "program": "dft", "known_error": "In our tests against measurements, in r²SCAN, electronic permittivities over 5, in transition metals' compounds, were typically 16% too high (12 crystals), and static ones under 20 in those compounds were 13% off (10, mostly measured at room temperature)."}, "notes": ["In our tests on crystals that have gaps under 1.5 eV and no Pb or Bi, the electronic permittivity was up to 40% off.", "The indices and the reflectance, at normal incidence, hold well below the gap and above the vibrations, and the polarisability is by Clausius and Mossotti's relation. A single permittivity is a mean over directions, and the single index and the reflectance follow from the mean electronic permittivity. The principal indices are listed lowest first, and the birefringence is their spread.", "Tensors have x along a and y in the plane of a and b, and a Born tensor is that of the atom at its site's listed position, with a row for each direction of the field.", "The listed frequencies are harmonic, at Γ and transverse, with each degenerate set given once. Stability away from Γ wasn't calculated.", "The remaining notes are on the crystal's structure and ground state.", "With spin–orbit coupling a gap in r²SCAN+rVV10 is usually too narrow, so it needn't be nearer the real one than the gap without."], "caution": "Some of these results are doubtful; see the notes after them.", "values": {"static_permittivity": 14.3, "electronic_permittivity": 8.11, "ionic_permittivity": 6.17, "refractive_index": 2.85, "principal_refractive_indices": [2.294, 3.038, 3.137], "birefringence": 0.842, "reflectance_below_the_gap": 0.231, "electronic_polarisability_Å3_per_formula_unit": 23.0, "static_permittivity_tensor": [[8.7, 0, 0], [0, 20.4, 0], [0, 0, 13.8]], "electronic_permittivity_tensor": [[5.26, 0, 0], [0, 9.23, 0], [0, 0, 9.84]], "born_charges_e": [{"site": "K", "mean": 1.08, "tensor": [[1.11, 0.07, 0], [0.29, 1.1, 0], [0, 0, 1.02]]}, {"site": "Au", "mean": 0.07, "tensor": [[-0.98, 0, 0], [0, 0.82, -0.73], [0, -2.1, 0.38]]}, {"site": "Bi", "mean": -2.22, "tensor": [[-1.24, 0, 0], [0, -3.01, 0], [0, 0, -2.42]]}], "infrared_active_frequencies_cm-1": [24, 48, 50, 77, 82, 97, 121, 123, 133, 156], "permittivity_that_each_adds": [2.33, 0.42, 0.0, 0.92, 1.2, 0.49, 0.24, 0.02, 0.39, 0.16], "other_optical_frequencies_cm-1": [33, 43, 78, 80, 80, 80, 100, 105, 119, 127, 141], "highest_polar_longitudinal_frequency_cm-1": 160}, "structure": {"cell": {"a": 10.576, "b": 7.872, "c": 6.583}, "sites": [["K", "8g", 0.1702, 0.3214, 0.25], ["Au", "4a", 0, 0, 0], ["Bi", "4c", 0, 0.721, 0.25]], "relaxed_in": "r²SCAN+rVV10", "starting_structure": "a calculated one from the Materials Project"}, "ground_state": {"method": "r²SCAN+rVV10", "program": "dft", "energy_above_hull_meV_per_atom": 0, "magnetic_order": "none"}, "notes_on_the_results": {"notes": ["The least direct gap is only 1.31 eV in r²SCAN+rVV10, whose gaps are usually too narrow, and spin–orbit coupling is left out, so the electronic permittivity and the figures that follow from it may be far off.", "Of the 6.17 that the ions add to the mean permittivity, 2.33 comes from the vibration at 24 cm⁻¹ (kinetic energy 79% Au and 16% Bi), 1.20 from that at 82 cm⁻¹ (81% K and 15% Au) and 0.92 from that at 77 cm⁻¹ (80% K and 17% Au). The polar vibrations' mean frequency, weighted by what each adds and taken over inverse squares, is 37 cm⁻¹.", "The lowest optical vibration's kinetic energy is 79% Au and 16% Bi, and the highest one's 53% Au, 36% Bi and 11% K.", "The structure's symmetry forbids piezoelectricity.", "The remaining notes are on the crystal's structure and ground state.", "Spin–orbit coupling narrows the gap in r²SCAN+rVV10 little, if at all. In our tests on such compounds of Pb, Bi or Po, that gap was typically 20 to 30% narrower than HSE06's, which may itself be too wide."]}, "run_times": {"this_property": ["r²SCAN+rVV10 finite-difference Γ-point phonons with their ground state (8 atoms, 105 k-points): 47 s on 16 vCPUs (AMD EPYC).", "r²SCAN DFPT permittivity and Born charges with their ground state (8 atoms, 105 k-points, further k-points of its own for the field's response): 35 s on 16 vCPUs (AMD EPYC).", "Together these used 22 vCPU-minutes."]}}